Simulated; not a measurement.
{"formula": "BeSiAs2", "space_group": "I-42d", "property": "relaxed structure and formation energy", "method": {"name": "r²SCAN", "program": "dft", "known_error": "On compounds other than oxides and halides in our tests, it missed measured formation enthalpies by 0.06 eV per atom and volumes by 1.6% on average. Its competing phases and elements may have used any of our builds. Put on one zero, their energies agreed within 0.13 meV per atom in nine of ten, but about one magnetic run in fifty ended in another state."}, "notes": ["A learned potential took the relaxation's first steps, and DFT finished it. No distortion of lower symmetry was looked for, except any that an order of spins or orbitals brings, so the crystal may be unstable against one.", "The hull is built from a list of measured and predicted phases of these elements, in the same method. Most of those were relaxed by a learned potential and then loosely by DFT, which in a few left the potential's cell as it was.", "The formation energy is relative to hcp Be, diamond Si and black As (not its usual form).", "Our list of phases has no other structure of this formula, so none was compared.", "The relaxed crystal is itself among the listed phases, one from the Materials Project.", "The gap in r²SCAN is typically 20 to 30% too narrow, by our tests."], "structure": {"cell": {"a": 5.334, "c": 10.646}, "sites": [["Be", "4a", 0, 0, 0], ["Si", "4b", 0, 0, 0.5], ["As", "8d", 0.2331, 0.25, 0.125]], "relaxed_in": "r²SCAN", "before_relaxation": {"source": "a calculated one from the Materials Project", "space_group": "I-42d", "cell": {"a": 5.338, "c": 10.645}, "sites": [["Be", "4a", 0, 0, 0], ["Si", "4b", 0, 0, 0.5], ["As", "8d", 0.2334, 0.25, 0.125]]}}, "values": {"formation_energy_eV_per_atom": -0.296, "energy_above_hull_meV_per_atom": 0, "cohesive_energy_eV_per_atom": 3.85, "band_gap_eV": 1.32, "gap_is_direct": false, "least_direct_gap_eV": 1.34, "density_g_per_cm3": 4.1, "volume_Å3_per_atom": 18.93, "magnetic_order": "none", "dimensions_of_bonding": 3, "is_polar": false, "nearest_neighbours_Å": {"Be–As": 2.26, "Si–As": 2.36}, "neighbours": {"Be": "4 As at 2.26 Å [BeAs₄ tetrahedron]", "Si": "4 As at 2.36 Å [SiAs₄ tetrahedron]", "As": "2 Be at 2.26 Å and 2 Si at 2.36 Å"}, "shortest_distances_of_other_pairs_Å": {"Be–Be": 3.77, "Be–Si": 3.77, "Si–Si": 3.77}, "lowest_mixture_of_other_formulas": [{"formula": "BeAs2", "space_group": "C2/c", "share_of_atoms": 0.75, "formation_energy_eV_per_atom": -0.238, "structure_is_by_analogy": true}, {"formula": "Si", "share_of_atoms": 0.25}], "energy_above_that_mixture_meV_per_atom": -118}, "notes_on_the_results": {"notes": ["Through its 4 As, Be shares corners with 4 Be (Be–As–Be 113°) and 8 Si. Through its 4 As, Si shares corners with 8 Be and 4 Si (Si–As–Si 106°).", "No moments survive from a start with parallel spins.", "The band gap is indirect, from Γ to a point near k = (0.1, 0, 1). The least direct gap lies at Γ. Here k is in the reciprocal axes of the conventional cell."]}, "run_times": {"relaxation_and_ground_state": ["r²SCAN single point, 2 runs (8 atoms): 5 s (75 k-points, spin-polarised) and 6 s (245 k-points) on 4 vCPUs (AMD EPYC 9R45).", "r²SCAN relaxation (8 atoms, 75 k-points, 5 steps): 8 s on 4 vCPUs (Intel Xeon 6975P-C).", "r²SCAN single point with band energies, 2 runs (8 atoms, 75 k-points): 7 s (bands at 16 k-points) and 12 s (bands at 62 k-points) on 4 vCPUs (AMD EPYC).", "Together these used 2.5 vCPU-minutes."]}}